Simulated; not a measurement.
{"formula": "RuPSe", "space_group": "P2_1/c", "property": "point defect", "of": {"defect": "P vacancy"}, "method": {"name": "DD-RSH-CAM supercell at one k-point, with the atoms held where r²SCAN left them after a search in PBEsol, and corrected for its size", "program": "VASP 6.6.1, with our DFT code for the band gap and the permittivities, our DFT code for the step to the valence-band top, and pydefect 0.10.1 for the correction", "known_error": "This sort of defect wasn't checked systematically, but donors' levels deeper than 0.1 eV were 0.4 eV from measured ones on average, and anion vacancies' 0.2 eV. Any check of this hybrid's levels against measurement, here or in the notes, used r²SCAN's step from the supercell's highest filled level to the valence-band top. None was repeated with the hybrid's own step, which is used here. That step is calculated in our DFT code, and is taken to be the same in VASP."}, "notes": ["Charges from +3 to −3 were calculated, in a supercell of 72 atoms whose images lie 11.2 Å apart. There, at one mean-value k-point, away from Γ, VASP relaxed 21 defect structures with PBEsol, and then, with r²SCAN, the best at each charge that the defect held. A relaxation stops, often at its first step in the second functional, once it is predicted to gain under 4 meV more in the first or 8 meV in the second, and that gain is counted. One that runs out of steps may have up to 50 meV left. The size correction (after Kumagai and Oba) uses a static permittivity of 26 to 27 by axis."], "caution": "Some of these results are doubtful; see the notes after them.", "values": {"host_band_gap_eV": 0.63, "stable_charges": [0, -1, -2], "further_charges_may_be_stable": true, "transition_levels": [{"charges": "0/-1", "above_valence_band_eV": 0.31, "below_conduction_band_eV": 0.32}, {"charges": "-1/-2", "above_valence_band_eV": 0.54, "below_conduction_band_eV": 0.09}]}, "structure": {"cell": {"a": 5.937, "b": 5.948, "c": 6.016, "beta": 112.01}, "sites": [["Ru", "4e", 0.2355, 0.0098, 0.2102], ["P", "4e", 0.3553, 0.1282, 0.6203], ["Se", "4e", 0.1657, 0.6234, 0.308]], "relaxed_in": "r²SCAN", "starting_structure": "a calculated one from the Materials Project"}, "ground_state": {"method": "r²SCAN", "program": "our DFT code", "energy_above_hull_meV_per_atom": 157, "magnetic_order": "none"}, "notes_on_the_results": {"notes": ["VASP then ran DD-RSH-CAM on five of the defect's structures and on the perfect cell, with the atoms held. Those are the states that were stable in r²SCAN or might become so, and the hybrid hasn't tested any other charge. The valence-band top is the perfect cell's highest level, moved by DD-RSH-CAM's own step from its k-point to the true top, and the gap of 0.6 eV is DD-RSH-CAM's by our DFT code. The step from the perfect cell's highest filled level to the valence-band top is 0.45 eV, by two DD-RSH-CAM runs in our DFT code on r²SCAN's structures: the perfect supercell at its one k-point, and the crystal's own cell on a k-mesh. Having only one k-point shifts that level, usually downwards through the exact exchange, and counting the step from it cancels that error. DD-RSH-CAM's share of exact exchange falls from 100% at short range to 5% at long range, which is the inverse of the crystal's electronic permittivity, and is half way between at 0.3 Å. Where a band edge is made of d levels whose shell isn't full, DD-RSH-CAM's gap can be far too wide: by 1 to 3 eV in the monoxides from MnO to NiO (Liu et al., 2020, J. Phys.: Condens. Matter 32, 015502). In our tests it is 0.7 eV too wide in TiO₂, whose shell is empty, and in LiCoO₂, whose cobalt has no moment, it is 6.5 eV where HSE06 gives 4.2.", "A charge of +1 isn't counted, since its last carriers may belong to the host, and stay near the defect only in so small a cell. But it may be a real state of the defect.", "As the Fermi level rises through the gap, the defect's charge seems to go from +1 to 0, then −1, then −2. (0/−1) lies 0.31 eV above the valence-band top and 0.32 eV below the conduction-band bottom. (−1/−2) lies 0.54 eV above the valence-band top and 0.09 eV below the conduction-band bottom.", "At a charge of +1, its 3 nearest Ru (at first 2.40 Å away) move about 0.05 Å outwards, and its nearest Se (at first 2.40 Å away) moves about 0.25 Å inwards. At a charge of 0, with one unpaired electron and 51% of the atoms' spin on two Ru, its 3 nearest Ru (at first 2.40 Å away) move about 0.05 Å outwards, and its nearest Se (at first 2.40 Å away) moves about 0.2 Å inwards. At a charge of −1, its 3 nearest Ru (at first 2.40 Å away) move about 0.05 Å outwards, and its nearest Se (at first 2.40 Å away) moves about 0.2 Å inwards. At a charge of −2, with one unpaired electron and 56% of the atoms' spin on two Ru, its 3 nearest Ru (at first 2.40 Å away) move about 0.05 Å outwards, and its nearest Se (at first 2.40 Å away) moves about 0.2 Å inwards.", "This method has missed carriers that trap themselves on low-spin Co in its oxides, so it may miss one on Ru here, and a level near a band edge may in truth be deeper. That near the conduction-band bottom, and at so high a charge, (−1/−2) may not lie in the gap at all, given the error of the correction for the cell's size.", "The charge −1 is stable by only 0.12 eV, which is within this method's error, so it may not be stable at all.", "Separate calculations, on this crystal or similar ones, suggest that, at a charge of +3, the vacancy may have a lower structure than this search found, in which an atom of another element has left its own site for the empty one. So the values that this is estimated to change most aren't given, and others may be off by some tenths of an eV. The other values and notes are for the structures that were found, which may persist behind a barrier that wasn't calculated.", "The remaining notes are on the crystal's structure and ground state.", "The crystal lies 157 meV per atom above another structure of this formula, one from our own calculations in space group P2_1/c too but with its atoms arranged differently.", "In r²SCAN, a gap as narrow as this crystal's is often half the real one, or less."]}, "run_times": {"this_property": ["Our DFT code, r²SCAN DFPT permittivity and Born charges with their ground state (12 atoms, 120 k-points, further k-points of its own for the field's response): 99 s on 16 vCPUs (AMD EPYC).", "Our DFT code, RPA@r²SCAN dielectric matrix at one q-point with its ground state (12 atoms, 4 k-points, 822 empty bands, 150 eV screening cutoff): 18 s on 16 vCPUs (AMD EPYC).", "Our DFT code, DD-RSH-CAM single point, 2 runs (12 atoms, 80 k-points): 89 s to 1.7 min each on 16 vCPUs (AMD EPYC).", "Our DFT code, DD-RSH-CAM's screened stand-in single point with band energies (12 atoms, 80 k-points, bands at 3 k-points): 2.4 min on 16 vCPUs (AMD EPYC).", "Our DFT code, r²SCAN single point (12 atoms, 48 k-points): 6 s on 4 vCPUs (Intel Xeon 6975P-C).", "Our DFT code, HSE06 single point with band energies (12 atoms, 80 k-points, bands at 3 k-points): 2.1 min on 16 vCPUs (AMD EPYC).", "Our DFT code, HSE06 single point (12 atoms, 80 k-points): 64 s on 16 vCPUs (AMD EPYC).", "Our DFT code, r²SCAN single point with band energies (12 atoms, 96 k-points, bands at 4 k-points): 13 s on 4 vCPUs (AMD EPYC).", "Our DFT code, r²SCAN DFPT Γ-point phonons, permittivity and Born charges with their ground state (12 atoms, 120 k-points, further k-points of its own for the field's response): 1.9 min on 16 vCPUs (AMD EPYC).", "pydefect, finite-size charge corrections, 29 runs: 2 to 3 s each on 4 vCPUs, summing to 61 s.", "Our DFT code, DD-RSH-CAM single point of the perfect supercell for the step to the valence-band top (72 atoms, 1 k-point): 88 s on 16 vCPUs (Intel Xeon).", "Our DFT code, DD-RSH-CAM single point with band edges for the step to the valence-band top (12 atoms, 125 k-points): 81 s on 16 vCPUs (Intel Xeon).", "Its runs, timed or not, include those on the perfect crystal, and the semilocal search for the defect's structures."]}}